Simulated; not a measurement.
{"formula": "LiTaO2", "space_group": "P6_3/mmc", "property": "band gap under pressure", "method": {"name": "r²SCAN, from cells of slightly less and more volume with the shape and atoms relaxed, at 0 K", "program": "dft", "known_error": "In our tests of r²SCAN on nine mostly stiff crystals without moments, the gap's dE/d ln V was on average 1.0 eV from the measured one and its dE/dP 7 meV per GPa, though a soft crystal's error per GPa can be many times that."}, "notes": ["The slopes leave out spin–orbit coupling, which can change them.", "The remaining notes are on the crystal's structure and ground state.", "The gap in r²SCAN is typically 20 to 30% too narrow, by our tests.", "With spin–orbit coupling a gap in r²SCAN is usually too narrow, so it needn't be nearer the real one than the gap without."], "caution": "Some of these results are doubtful; see the notes after them.", "values": {"gap_slope_with_pressure_meV_per_GPa": 4.7, "gap_slope_with_log_volume_eV": -0.78, "least_direct_gap_slope_with_log_volume_eV": -0.78, "hydrostatic_bulk_modulus_GPa": 165}, "structure": {"cell": {"a": 2.891, "c": 10.481}, "sites": [["Li", "2a", 0, 0, 0], ["Ta", "2c", "1/3", "2/3", 0.25], ["O", "4f", "1/3", "2/3", 0.6227]], "relaxed_in": "r²SCAN", "starting_structure": "a calculated one from the Alexandria database"}, "ground_state": {"method": "r²SCAN", "program": "dft", "energy_above_hull_meV_per_atom": 0, "band_gap_eV": 2.13, "band_gap_with_spin_orbit_eV": 1.91, "magnetic_order": "none"}, "notes_on_the_results": {"notes": ["With 2% less and more volume (steps of 0.02 in ln V), and the shape and atoms relaxed, the pressure changes by +3.45 and −3.17 GPa, which is a bulk modulus of 165 GPa. Each 1% of volume changes a by 0.23% and c by 0.54%.", "The r²SCAN gap changes by +16 meV when squeezed and by −16 meV when stretched, so dE/d ln V is −0.78 eV and dE/dP is 4.7 meV per GPa.", "The gap stays direct, so the least direct gap has nearly the same slope.", "A slope of under 1 eV in the volume is within the method's error, so even its sign is unsure."]}, "run_times": {"this_property": ["r²SCAN relaxation in a fixed cell, 5 runs (8 atoms, 676 k-points): from 4 s (1 step) to 12 s (2 steps) on 4 vCPUs, summing to 37 s.", "r²SCAN single point with band energies, 3 runs (8 atoms, 192 k-points, bands at 46 k-points): 2 to 4 s each on 4 vCPUs, summing to 8 s.", "Together these used 3.0 vCPU-minutes."]}}